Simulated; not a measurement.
{"material": "amorphous Si₆₈Al₂₀Y₁₂ oxide", "family": "silicate glasses and oxynitrides", "design": {"base": "Si", "second": "Y", "second_percent": 12, "third": "Al", "third_percent": 20, "fourth": null, "fourth_percent": 0, "nitrogen": 0}, "nominal_atomic_percent": {"Al": 7.04, "O": 64.79, "Si": 23.94, "Y": 4.23}, "method": "The learned potential PET-MAD-S 1.6 cooled 6 melts of about 100 atoms (starting temperature 3900 to 4300 K) at 86 to 95 K/ps, with its pressure corrected to DFT's, to 45% of their starting temperature, and then to 300 K in a few ps. r²SCAN+rVV10 then relaxed each glass's atoms and volume at 0 K. Springs kept the hot anions from pairing. So fast a quench leaves more disorder than a real glass has, and the composition may really crystallise or unmix. VASP then calculated the cells in r²SCAN+rVV10 at one k-point, without spin. A cell counts as relaxed if no force is over 0.15 eV/Å. A learned potential proposes how the ions follow a strain or a field, and directions in which it slides are pinned. That can leave one cell's modulus a fifth too high. The moduli are Voigt's averages, an upper bound. Neighbours are counted within 1.32 times the cation's usual distance to its three nearest anions, and their means are over the cations. The mean bond length averages each kind of bond's median. The formation energy is from the elements' crystals and molecules, whose runs had their own cutoff and k-meshes, with no correction. The electrons' responses are plain r²SCAN's. The spectrum is of independent electrons on a finer mesh, with the empty bands raised by HSE06's shift. Tauc's line is fitted where α is 30,000 to 200,000 per cm, and no gap is given where it ends well below the cells' lowest transitions. The index is at 633 nm, from ε∞ in a finite field, with that spectrum's dispersion.", "check_against_measurements": {"summary": "Against measurements on dense films and bulk glasses of oxides and oxynitrides, this method's mean error, and its root-mean-square error in a change, were: density 1% low and 5% (45 cases); Young's modulus 18% low and 21% (29 cases); index 1% high and 3% (34 cases); dielectric constant κ 3% low and 37% (76 cases); Tauc gap 13% low and 23% (31 cases, and 1 with no value). Over amorphous materials of all sorts, they were 1% high and 2% for 50 bond lengths, and 1% high and 13% for 53 coordination numbers. No formation energy or thermal conductivity was compared.", "properties": {"density": {"bar": "met", "least_change_taken_as_resolved": "12%"}, "Young's modulus": {"bar": "missed, with an error in a change of 21% (23% among films), against a bar of 11% and 64% for predicting no change", "least_change_taken_as_resolved": "26%"}, "refractive index": {"bar": "missed, with an error in a change of 4.1% among films, against a bar of 3.5% and 19% for predicting no change", "least_change_taken_as_resolved": "7%"}, "dielectric constant κ": {"bar": "missed, with an error in a change of 37% (45% among films), against a bar of 15% and 90% for predicting no change", "least_change_taken_as_resolved": "57%"}, "Tauc gap": {"bar": "missed, with an error in a change of 23%, against a bar of 9% and 39% for predicting no change", "least_change_taken_as_resolved": "26%"}, "mean bond length": {"bar": "missed, with an error in a change of 2.7% among films, against a bar of 2% and 22% for predicting no change", "least_change_taken_as_resolved": "4%"}, "mean coordination number": {"bar": "missed, with an error in a change of 13% (15% among films), against a bar of 10% and 69% for predicting no change", "least_change_taken_as_resolved": "17%"}}}, "density_g_per_cm3": {"mean": 2.772, "standard_error": 0.033, "cells": 6}, "youngs_modulus_gpa": {"mean": 81.664, "standard_error": 1.457, "cells": 6}, "refractive_index": {"mean": 1.563, "standard_error": 0.005, "cells": 4}, "static_dielectric_constant": {"mean": 5.636, "standard_error": 0.141, "cells": 4}, "tauc_gap_ev": {"mean": 6.688, "standard_error": 0.131, "cells": 4}, "mean_coordination": {"mean": 4.316, "standard_error": 0.045, "cells": 6}, "mean_bond_length_angstrom": {"mean": 1.778, "standard_error": 0.01, "cells": 6}, "formation_energy_ev_per_atom": {"mean": -3.101, "standard_error": 0.009, "cells": 6}, "reuss_lower_bound_on_youngs_modulus_gpa": 75.782, "neighbours": {"Al": {"O": {"number": 4.119, "median_distance_angstrom": 1.769}}, "O": {"Al": {"number": 0.444, "median_distance_angstrom": 1.769}, "Si": {"number": 1.485, "median_distance_angstrom": 1.622}, "Y": {"number": 0.418, "median_distance_angstrom": 2.344}}, "Si": {"O": {"number": 4.021, "median_distance_angstrom": 1.622}}, "Y": {"O": {"number": 6.269, "median_distance_angstrom": 2.344}}}, "spectrum": {"note": "Near and below the gap it includes the defect states that so fast a quench leaves.", "photon_energy_ev": [5.7, 6.2, 6.7, 7.2, 7.7, 8.2, 8.7, 9.2, 9.7], "epsilon_2": [0.004, 0.011, 0.035, 0.105, 0.275, 0.591, 0.873, 1.116, 1.323]}, "notes_on_the_results": {"remarks": ["HSE06's highest filled and lowest empty levels at Γ, which may be a defect's, lie 5.66, 6.26, 5.59, 5.68 eV apart in the cells. It puts the six levels on each side of the gap 1.20 eV further apart, on average, than r²SCAN does.", "Tauc's line is fitted to the cells' mean r²SCAN spectrum of independent electrons, raised by that much, where α is 30,000 to 200,000 cm⁻¹. α first reaches 10,000 cm⁻¹ at 6.85 eV and 100,000 cm⁻¹ at 7.95 eV.", "The cells' own indices are 1.570, 1.549, 1.571, 1.561, and those cells' mean density is 2.735 g/cm³."]}, "run_times": ["melt and quench on the learned potential PET-MAD-S 1.6 (with VASP's single points, to correct its pressure), 6 runs (97 to 102 atoms): 3,140 to 19,658 s each on 4 vCPUs (AMD EPYC, Intel Xeon).", "r²SCAN+rVV10 relaxation in VASP, 6 runs (97 to 102 atoms): 195 to 531 s each on 16 vCPUs (AMD EPYC, Intel Xeon).", "r²SCAN response to a field in VASP, 4 runs (97 to 102 atoms): 949 to 2,365 s each on 16 vCPUs (AMD EPYC, Intel Xeon).", "r²SCAN response to a field in VASP (again, by damped steps, as the Born charges had missed their sum rule) (102 atoms): 1,784 s on 16 vCPUs (AMD EPYC).", "r²SCAN+rVV10 force constants in VASP, 4 runs (97 to 102 atoms): 509 to 728 s each on 16 vCPUs (AMD EPYC, Intel Xeon).", "r²SCAN+rVV10 elastic constants in VASP, 6 runs (97 to 102 atoms): 767 to 1,150 s each on 16 vCPUs (AMD EPYC, Intel Xeon).", "HSE06 levels in VASP, 4 runs (97 to 102 atoms): 139 to 271 s each on 16 vCPUs (AMD EPYC).", "r²SCAN optical spectrum in VASP, 4 runs (97 to 102 atoms): 556 to 902 s each on 16 vCPUs (AMD EPYC)."]}